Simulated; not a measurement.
{"material": "amorphous Ba₀.₅Zn₀.₅O₀.₇₃N₀.₁₈ on GaN", "family": "amorphous insulators on GaN and silicon carbide", "design": {"channel": "GaN", "host": "Ba", "guest": "Zn", "share": 0.5, "nitrogen": 0.2}, "what": "one cell of amorphous Ba₀.₅Zn₀.₅O₀.₇₃N₀.₁₈", "formula": "Ba29Zn29N10O43", "method": "Quenched from the melt with the learned potential PET-MAD, which also gave the vibrations, and relaxed with its cell in r²SCAN (our DFT code). The gap with vibrations is from one snapshot, so its difference from the gap at rest is noisy. A gap is at Γ. It passes over one filled level for every 20 anions, and up to as many empty ones that are spread over fewer than ten atoms. The optical permittivity is from r²SCAN in VASP.", "check_against_measurements": {"summary": "Barriers for holes were compared with 18 photoemission values from three groups, mostly of simple oxides on GaN. A change of insulator within one group's values was 0.63 eV off, against 1.03 eV for predicting no change, but among the metal oxides alone it was hardly better than predicting no change. Barriers for electrons failed the same check (1.6 eV off, no better than no change), and oxynitrides, the interface's own dipole and the other properties are unchecked.", "properties": {"barrier for holes": {"bar": "missed, with an error in a change of 0.63 eV, where 0.5 was allowed and predicting no change gives 1.03", "least_change_taken_as_resolved": "0.65 eV"}}, "failed": {"barrier for electrons": "an error in a change of 1.63 eV, against a bar of 0.50 and 1.60 for predicting no change"}}, "known_limit": "Against 12 measured cases on GaN and SiC, ten of this method's conduction edges were within about 0.8 eV, as often high as low. MgO's was about 3 eV too low, and that of an oxide of Al and Ti 1.5 eV too high. So a change in the barrier for electrons between insulators was no better than predicting none.", "caveats": ["By our own rule, a cell is partly crystallised if its cations' strongest Bragg peak is over half a perfect crystal's. Glassy ones have 0.15 to 0.4 of it, and some lie between.", "The hybrid's gaps of these glasses can miss those of real films by about 2 eV either way. Silica's is 9.9 eV against a measured 8.9 (Afanas'ev and Stesmans, 2000), and MgO's barriers on GaN are 2.3 eV for holes and 0.1 for electrons, against a measured 1.2 and 2.8 (Supardan and colleagues, 2019)."], "quench_ps": 13.8, "partly_crystallised": false, "density_g_cm3": 5.168, "optical_permittivity_zz": 4.1, "gap_ev": {"r2scan": 1.664, "hse06": 2.491, "dielectric_dependent_pbe0": 3.16, "dielectric_dependent_pbe0_with_vibrations": 2.915}, "cations": {"Ba": {"anions_around": 5.034, "median_bond_angstrom": 2.71}, "Zn": {"anions_around": 3.207, "median_bond_angstrom": 1.934}}, "largest_force_left_ev_angstrom": 0.292, "structure_from_learned_potential": {"lattice_angstrom": [[13.009, 0.0, 0.0], [0.0, 13.009, 0.0], [0.0, 0.0, 13.009]], "sites_fractional": [["Ba", 0.3673, 0.1065, 0.0179], ["O", 0.9769, 0.6585, 0.2597], ["O", 0.1857, 0.1294, 0.1968], ["Zn", 0.9287, 0.6934, 0.8339], ["Ba", 0.0146, 0.4607, 0.1986], ["Zn", 0.3387, 0.4548, 0.3669], ["Zn", 0.6606, 0.7971, 0.3531], ["N", 0.1561, 0.0676, 0.7556], ["O", 0.0056, 0.1869, 0.4068], ["O", 0.782, 0.7911, 0.4573], ["Zn", 0.368, 0.3693, 0.9456], ["N", 0.0495, 0.8928, 0.1195], ["Ba", 0.1803, 0.2435, 0.3577], ["Zn", 0.1115, 0.1399, 0.8799], ["Ba", 0.6759, 0.9947, 0.1474], ["O", 0.6321, 0.471, 0.0826], ["O", 0.4101, 0.0109, 0.84], ["O", 0.929, 0.39, 0.3559], ["Zn", 0.0049, 0.3368, 0.9754], ["Zn", 0.8828, 0.5309, 0.9531], ["Zn", 0.6326, 0.4475, 0.6232], ["O", 0.2847, 0.3433, 0.4912], ["O", 0.9441, 0.1213, 0.1205], ["Zn", 0.9545, 0.0774, 0.4783], ["O", 0.2257, 0.4381, 0.2664], ["O", 0.0015, 0.5683, 0.8659], ["Ba", 0.9416, 0.5105, 0.664], ["Zn", 0.1893, 0.8205, 0.1311], ["Ba", 0.6756, 0.6868, 0.6155], ["O", 0.3686, 0.1364, 0.6344], ["Ba", 0.4454, 0.8312, 0.9426], ["O", 0.5964, 0.728, 0.9005], ["Zn", 0.6682, 0.066, 0.3992], ["Zn", 0.7507, 0.3904, 0.0745], ["Ba", 0.7499, 0.827, 0.8669], ["Ba", 0.1582, 0.8799, 0.886], ["Zn", 0.2724, 0.0312, 0.265], ["Ba", 0.8422, 0.5707, 0.4028], ["Ba", 0.1386, 0.6397, 0.3816], ["O", 0.6603, 0.2081, 0.3767], ["N", 0.2313, 0.9227, 0.5714], ["O", 0.3759, 0.3273, 0.09], ["N", 0.9995, 0.2321, 0.8693], ["Ba", 0.4464, 0.8518, 0.2341], ["O", 0.8253, 0.0279, 0.4163], ["Zn", 0.2992, 0.0613, 0.5347], ["Ba", 0.842, 0.2149, 0.2743], ["Ba", 0.9883, 0.7104, 0.0751], ["O", 0.2755, 0.752, 0.7853], ["Zn", 0.9409, 0.9776, 0.0671], ["O", 0.2101, 0.481, 0.6923], ["Ba", 0.1934, 0.5831, 0.8673], ["Ba", 0.3852, 0.6003, 0.6833], ["O", 0.7192, 0.2488, 0.119], ["Ba", 0.4929, 0.9258, 0.5097], ["O", 0.4724, 0.7118, 0.1071], ["N", 0.3271, 0.0298, 0.3946], ["Ba", 0.9565, 0.7886, 0.6102], ["N", 0.8861, 0.4115, 0.03], ["O", 0.6035, 0.9458, 0.3453], ["O", 0.374, 0.5124, 0.9277], ["O", 0.8217, 0.9788, 0.9871], ["Zn", 0.7714, 0.9282, 0.5173], ["Ba", 0.517, 0.1763, 0.7635], ["Zn", 0.966, 0.319, 0.475], ["Zn", 0.3954, 0.7011, 0.4471], ["O", 0.7285, 0.1248, 0.7782], ["Zn", 0.9759, 0.2668, 0.7368], ["O", 0.5824, 0.312, 0.6254], ["Ba", 0.4776, 0.2673, 0.4703], ["Ba", 0.3519, 0.5744, 0.1213], ["N", 0.5445, 0.7069, 0.3935], ["Zn", 0.7018, 0.0233, 0.6861], ["Zn", 0.2416, 0.4661, 0.5546], ["Zn", 0.1398, 0.0113, 0.1115], ["O", 0.7738, 0.8989, 0.6676], ["Ba", 0.9235, 0.0169, 0.7767], ["O", 0.1794, 0.0608, 0.9784], ["Ba", 0.5496, 0.3298, 0.1914], ["Ba", 0.575, 0.5393, 0.8941], ["O", 0.4096, 0.7648, 0.5864], ["Ba", 0.2379, 0.28, 0.704], ["N", 0.1088, 0.3298, 0.0824], ["Ba", 0.7482, 0.238, 0.5675], ["O", 0.983, 0.8316, 0.8213], ["O", 0.9948, 0.6247, 0.5113], ["O", 0.195, 0.6977, 0.0565], ["O", 0.29, 0.7723, 0.3566], ["Ba", 0.9016, 0.8499, 0.3028], ["O", 0.7371, 0.809, 0.2211], ["O", 0.2808, 0.9341, 0.1509], ["Zn", 0.1232, 0.0024, 0.6305], ["O", 0.3678, 0.2607, 0.8543], ["O", 0.8387, 0.6775, 0.7183], ["O", 0.5642, 0.5472, 0.7019], ["N", 0.4836, 0.439, 0.3465], ["Zn", 0.2407, 0.3494, 0.1337], ["O", 0.6423, 0.0424, 0.5548], ["N", 0.9394, 0.3073, 0.6131], ["Ba", 0.6613, 0.6689, 0.1059], ["O", 0.983, 0.99, 0.5865], ["O", 0.8301, 0.6689, 0.9603], ["Ba", 0.8103, 0.1799, 0.9628], ["O", 0.3074, 0.5721, 0.4743], ["Zn", 0.5296, 0.5688, 0.3677], ["O", 0.514, 0.973, 0.0736], ["Zn", 0.0682, 0.1956, 0.1167], ["Zn", 0.3014, 0.0484, 0.7595], ["Zn", 0.2911, 0.8241, 0.6609], ["Zn", 0.2586, 0.8912, 0.4295], ["O", 0.7523, 0.5, 0.5622]]}, "structure_after_r2scan": {"lattice_angstrom": [[13.037, -0.623, -0.21], [-0.623, 12.968, 0.413], [-0.21, 0.413, 12.791]], "sites_fractional": [["Ba", 0.3778, 0.0981, 0.0184], ["O", 0.0626, 0.7994, 0.3353], ["O", 0.1285, 0.07, 0.2386], ["Zn", 0.9282, 0.6995, 0.8232], ["Ba", 0.0538, 0.4517, 0.1928], ["Zn", 0.3619, 0.4418, 0.3488], ["Zn", 0.6797, 0.8076, 0.3477], ["N", 0.1485, 0.0686, 0.7546], ["O", 0.0008, 0.2289, 0.3786], ["O", 0.8067, 0.8151, 0.4544], ["Zn", 0.3671, 0.3601, 0.9479], ["N", 0.0255, 0.875, 0.0893], ["Ba", 0.1882, 0.2271, 0.3636], ["Zn", 0.1149, 0.1372, 0.8819], ["Ba", 0.6884, 0.9874, 0.144], ["O", 0.6597, 0.469, 0.0578], ["O", 0.4031, 0.0085, 0.8437], ["O", 0.9409, 0.4514, 0.3492], ["Zn", 0.0163, 0.316, 0.9813], ["Zn", 0.923, 0.5303, 0.9574], ["Zn", 0.6126, 0.4508, 0.6087], ["O", 0.3155, 0.3442, 0.4829], ["O", 0.9067, 0.0827, 0.1493], ["Zn", 0.9497, 0.1463, 0.5048], ["O", 0.2435, 0.3979, 0.2536], ["O", 0.0008, 0.5762, 0.8365], ["Ba", 0.9055, 0.5019, 0.6667], ["Zn", 0.1378, 0.7992, 0.202], ["Ba", 0.6652, 0.7127, 0.601], ["O", 0.3624, 0.132, 0.6382], ["Ba", 0.4525, 0.8354, 0.9337], ["O", 0.5954, 0.7052, 0.8949], ["Zn", 0.6612, 0.0843, 0.3983], ["Zn", 0.7659, 0.3828, 0.0557], ["Ba", 0.7543, 0.8245, 0.8571], ["Ba", 0.1373, 0.8688, 0.8961], ["Zn", 0.2517, 0.0024, 0.2865], ["Ba", 0.8284, 0.5914, 0.4019], ["Ba", 0.1395, 0.6329, 0.3989], ["O", 0.651, 0.2265, 0.3519], ["N", 0.2079, 0.9004, 0.5932], ["O", 0.3779, 0.2881, 0.0908], ["N", 0.0108, 0.2327, 0.8597], ["Ba", 0.4333, 0.8501, 0.2319], ["O", 0.8115, 0.0837, 0.446], ["Zn", 0.2944, 0.0374, 0.5497], ["Ba", 0.8306, 0.2309, 0.26], ["Ba", 0.9159, 0.7142, 0.1419], ["O", 0.2727, 0.7464, 0.8151], ["Zn", 0.9249, 0.9654, 0.0508], ["O", 0.2715, 0.4824, 0.6861], ["Ba", 0.1853, 0.5568, 0.8323], ["Ba", 0.428, 0.6085, 0.7715], ["O", 0.7133, 0.2394, 0.0916], ["Ba", 0.493, 0.9153, 0.4937], ["O", 0.442, 0.7205, 0.1019], ["N", 0.3289, 0.0313, 0.4069], ["Ba", 0.9722, 0.7899, 0.5875], ["N", 0.9079, 0.3996, 0.0263], ["O", 0.6249, 0.9533, 0.3378], ["O", 0.3318, 0.4949, 0.9501], ["O", 0.8152, 0.9842, 0.956], ["Zn", 0.8011, 0.9465, 0.5119], ["Ba", 0.5223, 0.1742, 0.7611], ["Zn", 0.975, 0.3556, 0.4538], ["Zn", 0.4044, 0.6933, 0.4725], ["O", 0.7352, 0.1409, 0.747], ["Zn", 0.9919, 0.2691, 0.7213], ["O", 0.5649, 0.3111, 0.6129], ["Ba", 0.465, 0.2244, 0.4665], ["Ba", 0.3169, 0.5717, 0.1316], ["N", 0.5549, 0.7237, 0.4124], ["Zn", 0.6857, 0.0419, 0.6542], ["Zn", 0.3069, 0.4719, 0.5504], ["Zn", 0.1332, 0.989, 0.1084], ["O", 0.7444, 0.9142, 0.6537], ["Ba", 0.9168, 0.0271, 0.7524], ["O", 0.1848, 0.0569, 0.9818], ["Ba", 0.5559, 0.3315, 0.1825], ["Ba", 0.6884, 0.5493, 0.865], ["O", 0.4127, 0.7546, 0.6148], ["Ba", 0.2615, 0.2796, 0.6967], ["N", 0.1035, 0.2876, 0.1017], ["Ba", 0.7363, 0.2686, 0.5445], ["O", 0.969, 0.8438, 0.7918], ["O", 0.9806, 0.6142, 0.5278], ["O", 0.1247, 0.6493, 0.1788], ["O", 0.3084, 0.7775, 0.3886], ["Ba", 0.9628, 0.9526, 0.3202], ["O", 0.7431, 0.7843, 0.2143], ["O", 0.2516, 0.9119, 0.1732], ["Zn", 0.1141, 0.0007, 0.63], ["O", 0.3851, 0.2602, 0.8547], ["O", 0.8177, 0.6672, 0.7192], ["O", 0.5781, 0.5493, 0.6955], ["N", 0.4884, 0.4894, 0.2737], ["Zn", 0.2455, 0.3103, 0.1259], ["O", 0.5956, 0.0823, 0.5442], ["N", 0.9526, 0.2804, 0.585], ["Ba", 0.611, 0.6453, 0.1153], ["O", 0.9815, 0.005, 0.5544], ["O", 0.8531, 0.6592, 0.9594], ["Ba", 0.805, 0.1788, 0.9372], ["O", 0.328, 0.5642, 0.4345], ["Zn", 0.5273, 0.5979, 0.3537], ["O", 0.5151, 0.967, 0.0723], ["Zn", 0.0399, 0.1584, 0.1457], ["Zn", 0.2904, 0.0458, 0.7682], ["Zn", 0.2928, 0.8074, 0.6771], ["Zn", 0.2425, 0.8732, 0.4536], ["O", 0.7445, 0.4813, 0.5439]]}, "run_times": ["r²SCAN and HSE06 on the channel's crystal in our DFT code (4 atoms): 11 s on 16 vCPUs (Intel Xeon).", "melt, quench and vibrations of the glass with PET-MAD, 6 runs (111 atoms): 1,650 to 3,143 s each on 4 vCPUs (AMD EPYC).", "r²SCAN relaxation of the glass in our DFT code, 6 runs (111 atoms): 178 to 2,429 s each on 16 vCPUs (AMD EPYC, Intel Xeon).", "levels of the glass in our DFT code, once with HSE06 and twice with dielectric-dependent PBE0, 6 runs (111 atoms): 497 to 896 s each on 16 vCPUs (AMD EPYC).", "melt and quench of the insulator on the channel with PET-MAD, 10 runs (291 atoms): 720 to 1,824 s each on 16 vCPUs (AMD EPYC, Intel Xeon).", "r²SCAN relaxation of the stack in our DFT code, 10 runs (381 atoms): 644 to 1,978 s each on 16 vCPUs (AMD EPYC, Intel Xeon)."]}